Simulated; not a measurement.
{"formula": "CsKPaF6", "space_group": "P-31c", "property": "magnetic ground state among collinear orders", "method": {"name": "r²SCAN", "program": "dft", "known_error": "On compounds of Ce, Yb and the actinides in our tests, it told rightly whether a magnet has a net moment or is an antiferromagnet in 29 of 41, and gave moments to 30 of 43 that have no magnetic order. Its competing phases and elements may have used any of our builds. Put on one zero, their energies agreed within 0.13 meV per atom in nine of ten, but about one magnetic run in fifty ended in another state."}, "notes": ["The moments are spins alone, and a site's is that within a sphere whose radius is about 0.4 of its atom's shortest bond.", "The values with spin–orbit coupling rest on a further run, with no atom moved and the spins started along c. All the others leave it out.", "Few compounds of Pa have been made, so a missing competing phase is likelier than usual.", "A partly filled 5f shell has several states in r²SCAN, and a calculation can end in one that is up to 0.1 eV per atom above the lowest, with another gap and another ranking of the magnetic orders.", "The moments on protactinium are the spins alone, without the orbital moment, which opposes the spin and is usually as large or larger. The real moments on protactinium, and their order, may be quite different, or they may vanish.", "This is the lowest state found from seven collinear starts.", "r²SCAN puts the filled 5f levels of protactinium too high and the empty ones too low, so the real gap may be much wider than r²SCAN's, as it was by 1.5 to 2 eV in our tests of three dioxides.", "With spin–orbit coupling a gap in r²SCAN is usually too narrow, so it needn't be nearer the real one than the gap without."], "caution": "Some of these results are doubtful; see the notes after them.", "structure": {"cell": {"a": 6.698, "c": 11.57}, "sites": [["Cs", "2b", 0, 0, 0], ["K", "2c", "1/3", "2/3", 0.25], ["Pa", "2d", "2/3", "1/3", 0.25], ["F", "12i", 0.05, 0.3976, 0.6472]], "relaxed_in": "r²SCAN", "starting_structure": "a calculated one from the Alexandria database"}, "values": {"magnetic_order": "ferromagnetic", "kind_of_order_is_decided_in_this_method": false, "net_moment_μB_per_formula_unit": 1.0, "magnetisation_T": 0.052, "site_moments_μB": {"Pa": 0.79}, "with_spin_orbit": {"sizes_of_spin_moments_μB": {"Pa": 0.74}, "net_spin_moment_μB_per_formula_unit": 0.95}, "without_it_on_the_same_k_points": {"sizes_of_spin_moments_μB": {"Pa": 0.79}, "net_spin_moment_μB_per_formula_unit": 1.0}}, "ground_state": {"method": "r²SCAN", "program": "dft", "energy_above_hull_meV_per_atom": 57}, "notes_on_the_results": {"notes": ["The lowest orders that were compared lie within 1 meV per magnetic atom of each other, so in this method the crystal would order only below about 10 K, if at all, unless other pairs of spins couple more strongly.", "The magnetic order is undecided, since the lowest states are too close to rank with confidence. One of them has opposed spins and no net moment, and the values are for another."]}}